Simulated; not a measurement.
{"formula": "K2CdGeTe4", "space_group": "I-42m", "property": "spin–orbit splittings at the band edges", "method": {"name": "r²SCAN with spin–orbit coupling", "program": "dft", "known_error": "In our tests on 11 semiconductors with no atom heavier than tellurium, r²SCAN's split-off energies were typically 5% under the measured ones (in Carrier and Wei, arXiv:cond-mat/0403409), while its gaps are usually too narrow, and its spin splittings have had only one test against measurement (Sakano et al., arXiv:1205.3005)."}, "notes": ["The bands, and so the gap, were made self-consistent with spin–orbit coupling, with no atom moved.", "Coordinates of k are in the reciprocal axes of the conventional cell.", "The remaining notes are on the crystal's structure and ground state.", "Without spin–orbit coupling, a narrow gap in r²SCAN+rVV10 of a compound of Sb, Te, Hg or Tl can be too wide as well as too narrow.", "With spin–orbit coupling a gap in r²SCAN+rVV10 is usually too narrow, so it needn't be nearer the real one than the gap without."], "structure": {"cell": {"a": 8.519, "c": 7.214}, "sites": [["K", "4c", 0, 0.5, 0], ["Cd", "2a", 0, 0, 0], ["Ge", "2b", 0, 0, 0.5], ["Te", "8i", 0.1709, 0.1709, 0.2759]], "relaxed_in": "r²SCAN+rVV10", "starting_structure": "a calculated one, made by putting other elements into a structure from the Materials Project or the Crystallography Open Database and relaxing it with the learned potential PET-OMat"}, "values": {"r²SCAN_gap_without_the_coupling_eV": 0.73, "r²SCAN_gap_with_the_coupling_eV": 0.6, "valence_top_at": "Γ", "conduction_bottom_at": "near k = (0.99, 0.01, 0)", "valence_spin_splitting_meV": 0, "valence_spin_splitting_coefficient_α_eV_Å": "under 0.05", "conduction_spin_splitting_meV": 3, "conduction_spin_splitting_coefficient_α_eV_Å": 0.13}, "ground_state": {"method": "r²SCAN+rVV10", "program": "dft", "energy_above_hull_meV_per_atom": 0, "magnetic_order": "none"}, "notes_on_the_results": {"notes": ["Without the coupling, neither edge is a threefold level that lies clear of the other bands, so no split-off energy is given.", "Spins at the valence edge: the band's two branches lie within 1 meV of each other. Near Γ they have no splitting that is linear in k, or one with a coefficient under 0.05 eV Å. The fit gives about 0.027, which is too small to be resolved here.", "Spins at the conduction edge: the band's two branches lie 2.9 meV apart. The edge lies 0.011 Å⁻¹ from the zone-boundary point k = (1, 0, 0), where time reversal makes them meet, and under 1 meV lower than the band there. Near that point they part by 2αk, with a linear coefficient α of 0.13 eV Å across [0 0 1] and next to nothing along it. The spins turn the opposite way to k as k goes round the point, in Dresselhaus's pattern. Their component along any one axis makes up at most 50% of their squared length, with each direction of k weighted by its splitting squared. Rashba's pattern makes up 0% of the spins' squared length, with the same weights."]}, "run_times": {"this_property": ["r²SCAN single point, 2 runs (8 atoms): 9 s (32 k-points) and 22 s (144 k-points) on 4 vCPUs (Intel Xeon).", "r²SCAN single point with band energies, 2 runs (8 atoms, 5×5×5 k-mesh): 24 s (bands at 21 k-points) and 35 s (bands at 60 k-points) on 4 vCPUs (Intel Xeon).", "r²SCAN+SOC single point with band energies (8 atoms, 4×4×4 k-mesh, with a search for the band edges over many further k-points): 30 s on 16 vCPUs (Intel Xeon).", "Together these used 14 vCPU-minutes."]}}